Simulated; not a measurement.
{"formula": "Rh2Pt4Cu3", "space_group": "C2/m", "property": "plasma frequency and Fermi velocity", "method": {"name": "r²SCAN", "program": "The DFT code and BoltzTraP2 26.3.1", "known_error": "In our tests on 28 metals, its plasma frequencies missed the measured ones by 13% in the median and were mostly too high, most of all in the magnets Fe and FeSn, at 1.7 and 2.6 times the measured."}, "notes": ["BoltzTraP2 interpolated the bands from 5007 irreducible k-points. The sums over the Fermi surface are at 300 K, without spin–orbit coupling. The plasma frequency is Drude's, unscreened. All electrons are taken to have one mean free path λ, which isn't calculated. Correlations that make electrons heavier are left out.", "These are the figures of the magnetic order that is given, and can change much with that order.", "The remaining notes are on the crystal's structure and ground state.", "The magnetic orders were compared without spin–orbit coupling, which is strong on Rh, and can change which is lowest."], "caution": "The crystal's structure or ground state is in some doubt; see the notes after the results.", "structure": {"cell": {"a": 13.826, "b": 2.723, "c": 6.618, "beta": 92.22}, "sites": [["Rh", "4i", 0.3346, 0, 0.0023], ["Pt", "4i", 0.2242, 0, 0.3289], ["Pt", "4i", 0.4503, 0, 0.6746], ["Cu", "2a", 0, 0, 0], ["Cu", "4i", 0.1104, 0, 0.6648]], "relaxed_in": "r²SCAN", "starting_structure": "a calculated one from the Alexandria database"}, "values": {"plasma_frequency_eV": 4.09, "rms_fermi_velocity_1e5_m_per_s": 2.85, "resistivity_times_mean_free_path_1e-16_ohm_m2": 9.86, "lowest_plasma_frequency_eV": 2.48, "highest_plasma_frequency_eV": 5.53, "resistivity_times_mean_free_path_along_best_axis_1e-16_ohm_m2": 5.73, "resistivity_times_mean_free_path_along_worst_axis_1e-16_ohm_m2": 21.5}, "ground_state": {"method": "r²SCAN", "program": "dft", "energy_above_hull_meV_per_atom": 84, "magnetic_order": "antiferromagnetic", "kind_of_order_is_decided_in_this_method": false}, "notes_on_the_results": {"notes": ["The plasma frequency is 5.53 eV along b, 3.67 along a and 2.48 normal to the ab plane, with a root mean square of 4.09. On their own k-mesh, these sums have 1.09 states per eV and atom at the Fermi level.", "The resistivity times λ is 5.73 × 10⁻¹⁶ Ω m² along b, 12.0 at 6° from a and 21.5 at 6° from the normal to the ab plane, with a harmonic mean of 9.86.", "The remaining notes are on the crystal's structure and ground state.", "The magnetic order is undecided, since the lowest states are too close to rank with confidence. Only some starts reach its moments, and DFT often gives such a metal moments that the real one lacks, so this one's may not be real.", "Spin–orbit coupling takes the ground state's largest spin moment from 0.49 to 0.26 μB."]}, "run_times": {"this_property": ["r²SCAN single point with band energies, 42 runs (18 atoms, 360 k-points, spin-polarised): from 63 s (bands at 91 k-points) to 3.4 min (bands at 238 k-points) on 16 vCPUs, summing to 91 min.", "BoltzTraP2, band interpolation and Boltzmann transport, 4 runs (18 atoms, 48 bands): from 8 s (91 irreducible k-points) to 25 s (1,777 irreducible k-points) on 4 vCPUs (Intel Xeon), summing to 53 s.", "BoltzTraP2, band interpolation and Boltzmann transport (18 atoms, 48 bands, 5,007 irreducible k-points): 1.9 min on 32 vCPUs (AMD EPYC).", "Together these used 25 vCPU-hours."]}}